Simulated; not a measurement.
{"formula": "CaAl2O(BO3)2", "space_group": "R-3c", "property": "Seebeck coefficient against doping and temperature", "of": {"carriers": "electrons"}, "method": {"name": "Boltzmann equation at a constant relaxation time, on HSE06's bands with spin–orbit coupling, as our own script fitted them to its levels and r²SCAN's", "program": "The DFT code and BoltzTraP2 26.3.1", "known_error": "In our only tests with gaps over 1 eV in r²SCAN, on three oxides and TiCoSb, whose gaps reach 2.2 eV, it fell short of all 14 measured coefficients, typically by a third. Our checks add no k-points between the lines that a note describes, so a value can occasionally be off by several times what they show, above all where many bands cross near an edge, as in a supercell."}, "notes": ["Each mass is that of one parabolic band with as many electrons and the same conductivity or Seebeck coefficient.", "The values without an axis are for grains of all orientations side by side.", "While one sign of carrier conducts, the coefficient depends on how the relaxation time changes with energy, and not on its length. The second set of values has scattering in proportion to the density of states, which in doped crystals missed measurements by more, nearly always falling short, and sometimes had the wrong sign.", "The highest power factor is sought among the dopings of 10¹⁷ to 10²¹ per cm³ that give the coefficient the carriers' own sign, and leave the Fermi level within 0.5 eV of the gap.", "Doping only moves the Fermi level in the static crystal's bands, which is crude at 10²¹ per cm³. Phonon drag and polarons are left out, and whether the crystal can be so doped or so heated isn't calculated.", "The remaining notes are on the crystal's structure and ground state.", "The gap in r²SCAN is typically 20 to 30% too narrow, by our tests."], "caution": "Some of these results are doubtful; see the notes after them.", "values": {"net_doping_per_cm3": [1e+18, 1e+19, 1e+20, 1e+21], "seebeck_coefficient_microvolt_per_K": {"300 K": [-415, -224, -74, null], "600 K": [-505, -309, -131, null], "900 K": [-557, -360, -173, null]}, "seebeck_coefficient_with_scattering_by_density_of_states_microvolt_per_K": {"300 K": [-371, -183, -50, null], "600 K": [-460, -265, -96, null], "900 K": [-510, -314, -133, null]}, "seebeck_coefficient_by_axis_microvolt_per_K": {"a": {"300 K": [-415, -223, -74, null], "600 K": [-505, -309, -132, null], "900 K": [-558, -361, -175, null]}, "c": {"300 K": [-416, -224, -74, null], "600 K": [-504, -308, -129, null], "900 K": [-555, -358, -170, null]}}, "conductivity_over_relaxation_time_1e18_per_ohm_m_s": {"300 K": [0.051, 0.51, 5.0, null], "600 K": [0.05, 0.5, 4.9, null], "900 K": [0.049, 0.49, 4.8, null]}, "conductivity_over_relaxation_time_by_axis_1e18_per_ohm_m_s": {"a": {"300 K": [0.049, 0.49, 4.7, null], "600 K": [0.048, 0.48, 4.7, null], "900 K": [0.047, 0.47, 4.6, null]}, "c": {"300 K": [0.056, 0.56, 5.5, null], "600 K": [0.055, 0.55, 5.4, null], "900 K": [0.054, 0.53, 5.2, null]}}, "fermi_level_above_the_conduction_band_bottom_eV": {"300 K": [-0.06, 0.01, 0.14, null], "600 K": [-0.17, -0.05, 0.12, null], "900 K": [-0.31, -0.13, 0.1, null]}, "conductivity_mass_in_electron_masses": {"300 K": [0.55, 0.55, 0.56, null], "600 K": [0.56, 0.56, 0.57, null], "900 K": [0.57, 0.57, 0.58, null]}, "seebeck_mass_in_electron_masses": {"300 K": [0.54, 0.55, 0.55, null], "600 K": [0.55, 0.55, 0.55, null], "900 K": [0.55, 0.55, 0.54, null]}, "highest_power_factor_over_relaxation_time_1e10_W_per_m_K2_s": {"300 K": 3.1, "600 K": 8.5, "900 K": 15}, "doping_at_that_power_factor_per_cm3": {"300 K": 4e+19, "600 K": 9e+19, "900 K": 2e+20}, "seebeck_coefficient_at_that_power_factor_microvolt_per_K": {"300 K": -131, "600 K": -139, "900 K": -141}, "gap_of_these_bands_eV": 6.58}, "structure": {"cell": {"a": 4.821, "c": 46.675}, "sites": [["Ca", "6b", 0, 0, 0], ["Al", "12c", 0, 0, 0.2141], ["B", "12c", 0, 0, 0.1343], ["O", "6a", 0, 0, 0.25], ["O", "36f", 0.0316, 0.4032, 0.0314]], "relaxed_in": "r²SCAN", "starting_structure": "a calculated one from the Materials Project"}, "ground_state": {"method": "r²SCAN", "program": "dft", "energy_above_hull_meV_per_atom": 20, "magnetic_order": "none"}, "notes_on_the_results": {"notes": ["The bands are r²SCAN's, corrected by a fit to HSE06's own levels at 34 k-points. Near the edges the fit misses a point that is left out of it by about 1 meV, on average.", "The bands have a gap of 6.58 eV, against a gap of 5.46 eV in r²SCAN with spin–orbit coupling.", "The sums count the calculated bands' states within 1.2 eV of the band edges, with BoltzTraP2's limit on the Fermi function's argument (fd._FD_XMAX) set to 60. For the second set, our script finds the mean squared velocity at each energy in bins of 0.005 meV, on up to eight randomly shifted k-meshes.", "BoltzTraP2 interpolated the bands from 287 k-points that symmetry leaves distinct, and misses further points near the edges by about 1 meV. The crystal's lattice planes lie up to 15.6 Å apart, so each k-point near a band edge was put on a line of 16 across the zone, at right angles to those planes. As a check, the sums were repeated with lines of half as many, and with a Fourier series that is smoother from one line to the next, each time with other random shifts. That changes the given tables of Seebeck coefficients and conductivities by 2% or less, with a coefficient's size taken as at least 86 μV/K and at most 500.", "A null Seebeck coefficient at one doping is where the Fermi level would lie over 0.5 eV beyond the gap, which wasn't calculated."]}, "run_times": {"this_property": ["r²SCAN+SOC single point with band energies, 7 runs (24 atoms, 49 k-points): from 10 s (bands at 3 k-points) to 85 s (bands at 110 k-points) on 16 vCPUs, summing to 4.0 min.", "Gaussian-process model of a hybrid's correction to the bands, 3 runs: 1 to 2 s each on 4 vCPUs (AMD EPYC), summing to 5 s.", "HSE06+SOC single point with band energies, 2 runs (24 atoms, 16 k-points, light settings): 2.3 min (bands at 12 k-points) and 11 min (bands at 18 k-points) on 16 vCPUs.", "BoltzTraP2, band interpolation and Boltzmann transport, 3 runs (24 atoms, 12 bands): from 27 s to 31 s (both of those: 287 irreducible k-points) on 4 vCPUs (AMD EPYC), summing to 88 s.", "Together these used 4.8 vCPU-hours."]}}